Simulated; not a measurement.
{"formula": "AgPdAuF6", "space_group": "P4_2nm", "property": "refractive index and optical absorption", "method": {"name": "r²SCAN by independent particles, moved to HSE06's gap, without excitons, local fields, phonons or spin–orbit coupling", "program": "dft", "known_error": "In our tests on 54 crystals with direct gaps over 1.2 eV, it missed the refractive index measured below the gap by 3% on average, while Abbe numbers were about a quarter too high, and absorption near the edge was often only half the measured."}, "notes": ["If p, d or f levels of Au form a band edge, spin–orbit coupling mixes them, which can brighten a weak or forbidden transition, though not one that parity forbids.", "The onsets share the error of HSE06's gap. We have no test on such crystals, and in our tests on nine compounds of Pd, Pt or Ir without moments, none an oxide, fluoride or chloride, HSE06 missed the measured gap by 0.3 eV on average, either way.", "The remaining notes are on the crystal's structure and ground state.", "r²SCAN puts Cu's and Ag's filled d levels too high, so such a compound's gap is typically 1 to 2 eV too narrow, and can close.", "With spin–orbit coupling a gap in r²SCAN is usually too narrow, so it needn't be nearer the real one than the gap without."], "caution": "Some of these results are doubtful; see the notes after them.", "structure": {"cell": {"a": 5.067, "c": 10.548}, "sites": [["Ag", "2a", 0, 0, 0], ["Pd", "2a", 0, 0, 0.3348], ["Au", "2a", 0, 0, 0.6713], ["F", "4c", 0.1831, 0.1831, 0.475], ["F", "4c", 0.1873, 0.1873, 0.1959], ["F", "4c", 0.2267, 0.2267, 0.8346]], "relaxed_in": "r²SCAN", "starting_structure": "a calculated one from the Alexandria database"}, "values": {"refractive_index_at_long_wavelengths": 3.04, "electronic_permittivity": 9.26, "refractive_index_at_589_nm": 2.25, "refractive_index_at_589_nm_by_polarisation": {"across c": 2.01, "along c": 3.17}, "birefringence_at_long_wavelengths": 0.45, "birefringence_at_589_nm": 1.165, "abbe_number": null, "onset_of_direct_absorption_at_1_per_μm_eV": 1.27, "onset_above_band_gap_eV": 0.05, "onset_of_direct_absorption_at_10_per_μm_eV": 1.49, "direct_absorption_at_589_nm_per_μm": 68, "efficiency_of_an_ideal_solar_cell_0.5_μm_thick_by_direct_absorption_percent": 31.7}, "ground_state": {"method": "r²SCAN", "program": "dft", "energy_above_hull_meV_per_atom": 100, "magnetic_order": "none"}, "notes_on_the_results": {"notes": ["Every transition is moved up by 0.61 eV, which makes the least direct gap 1.23 eV, as in HSE06. That is also its band gap.", "The transition across r²SCAN's least direct gap, at A, is weak: its Kane energy 2|p|²/m is 0.03 eV, as a mean over polarisations (0.00 across c and 0.09 along c). No transition at that point up to 3.0 eV higher has a mean Kane energy of 1 eV.", "The polarisations' onsets lie close together: their spread, from where one reaches 1 per μm to where all do, is 0.04 eV.", "Up to 8 eV, the mean ε₂, smoothed by 0.1 eV, has peaks of 23 at 1.6 eV and 2.9 at 6.3 eV.", "Light of 589 nm lies above the direct gap, so the index there is the real part of a complex one, which we haven't tested and which can change fast with the wavelength. The mean index doesn't rise from 656 nm to 486, where it is 2.96 and 0.97, so it has no Abbe number.", "Sunlight (AM1.5G) offers 38.6 mA/cm² above the band gap of 1.23 eV, of which a film 500 nm thick on a mirror, with no reflection at its front, absorbs 36.9. With only the radiative loss of a perfect absorber with that gap, a film's efficiency would be 31.7%.", "Spin–orbit coupling, which is left out, narrows the least direct gap by 0.16 eV, and may move the onsets by as much."]}, "run_times": {"this_property": ["HSE06 single point (18 atoms, 64 k-points): 32 s on 16 vCPUs (AMD EPYC).", "r²SCAN single point with independent-particle optics (18 atoms, 128 k-points, 165 bands, k·p interpolation between the k-points): 1.8 min on 4 vCPUs (AMD EPYC).", "r²SCAN single point with independent-particle optics (18 atoms, 128 k-points, 1 k-point for the optics, 34 empty bands): 46 s on 4 vCPUs (AMD EPYC).", "Together these used 19 vCPU-minutes."]}}